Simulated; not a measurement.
{"material": "amorphous In₈₈Al₆Si₆ oxide", "nominal_atomic_percent": {"Al": 2.37, "In": 34.78, "O": 60.47, "Si": 2.37}, "how_its_cells_were_made": "The learned potential PET-MAD-S 1.6 cooled 6 melts of about 100 atoms (starting temperature 3100 to 3600 K) at 75 to 220 K/ps, with its pressure corrected to DFT's, to 45% of their starting temperature, and then to 300 K in a few ps. VASP, in r²SCAN+rVV10 without spin, then relaxed each glass's atoms and volume at 0 K. Springs kept the hot anions from pairing. So fast a quench leaves more disorder than a real glass has, and the composition may really crystallise or unmix.", "cells": 6, "density": {"method": "The volume that VASP's r²SCAN+rVV10 gave after the learned potential's quench.", "known_error": "It was 4% from the measured density (root mean square) in 45 oxide glasses and dense films.", "g_per_cm3": 6.45}, "thermal_conductivity": {"method": "Calculated by the harmonic theory of Allen and Feldman, in r²SCAN+rVV10 without spin, by our plane-wave PAW DFT code. That relaxed each cell's atoms again at its volume, to 0.003 eV/Å, and found its force constants by perturbation theory, at 500 eV and Γ. They were interpolated to 4×4×4 wavevectors, with the long-ranged forces of the Born charges. A mode's diffusivity sums its couplings to the others by the heat flux, and we gave that sum's delta function a Gaussian's standard deviation of 1 to 1.1 meV, which is four spacings of the lower half of the modes. The modes have Bose–Einstein statistics, and the structure is frozen at every temperature. Anharmonicity, the long free paths of sound waves, any electrons' heat and a film's interfaces are left out.", "known_error": "It usually reads low, and it failed its check on films. For about 55 bulk oxide glasses at room temperature, it gave a median 0.8 of the measured value, and 0.65 to 1.1 for eight in ten. About a quarter of those were measured as diffusivities, which we multiplied by our own heat capacities. For 19 oxide and nitride films the median was 0.8 too, but that range was 0.5 to 1.6, and it predicted the changes between one laboratory's films no better than assuming none. In–Zn and In–Ga–Zn oxides read 0.45 to 0.75, and no oxide of Hf or Zr could be checked. Other temperatures are nearly unchecked, and the cold values can be much lower still, as Si₃N₄'s was at 100 K.", "numerical_tests": "In tests on three to fourteen oxide cells each, other k-points, a higher cutoff or HSE06 moved the value at 300 K by under 2%. Twice the atoms moved Al₂O₃'s by 2%, and SiO₂'s by −1 ± 8%. VASP's force constants, with our own sum, agreed within 3% in two cells.", "at_300_k_w_per_m_k": 0.745, "its_standard_error_over_the_cells": 0.01, "by_cell_at_300_k_w_per_m_k": {"1": 0.723, "2": 0.72, "3": 0.742, "4": 0.779, "5": 0.733, "6": 0.775}, "thermal_diffusivity_at_300_k_mm2_per_s": 0.305, "by_temperature_w_per_m_k": {"100 K": 0.427, "150 K": 0.557, "200 K": 0.645, "250 K": 0.705, "300 K": 0.745, "400 K": 0.794, "500 K": 0.82, "600 K": 0.836}}, "minimum_thermal_conductivity": {"method": "Cahill and Pohl's formula, for comparison, with the speeds of sound from Voigt's averages of VASP's r²SCAN+rVV10 elastic constants. For those a learned potential proposed how the ions follow a strain.", "known_error": "For about 75 oxides and nitrides, the value at 300 K was a median 1.0 times the measured one, and 0.7 to 1.6 for eight in ten. Such cells' Young's moduli average about a fifth under the measured ones, so the speeds are probably a tenth low.", "longitudinal_and_transverse_speeds_km_per_s": [4.86, 2.43], "at_300_k_w_per_m_k": 0.88, "at_high_temperature_w_per_m_k": 0.97}, "thermodynamics": {"method": "Our harmonic sums over the same r²SCAN+rVV10 modes of our DFT code, at constant volume.", "known_error": "They weren't checked against measurements. They leave out anharmonicity, expansion, the glass transition and the configurational entropy.", "heat_capacity_j_per_g_k": {"100 K": 0.17, "150 K": 0.246, "200 K": 0.305, "250 K": 0.347, "300 K": 0.379, "400 K": 0.418, "500 K": 0.44, "600 K": 0.454}, "vibrational_entropy_at_300_k_j_per_k_and_mole_of_atoms": 21.5, "zero_point_energy_mev_per_atom": 64.4}, "vibrations": {"method": "Our sums over the same harmonic r²SCAN+rVV10 modes and Allen–Feldman diffusivities of our DFT code, with the cells pooled. A participation ratio is 1 where all atoms share a mode's energy equally.", "known_error": "They weren't checked against measurements. In four cells of various glasses, VASP's wavenumbers agreed within about 5 cm⁻¹ (root mean square). So small a cell describes the lowest band poorly, and overstates a localised mode's participation ratio.", "columns": ["per cent of the modes", "their mean diffusivity in mm²/s", "per cent of the conductivity at 300 K", "their mean participation ratio at Γ", "per cent of the infrared intensity at Γ, by the Born charges of every cell"], "by_wavenumber_per_cm": {"0 to 100": [11.2, 0.535, 25.2, 0.26, 1.3], "100 to 200": [21.9, 0.384, 34.0, 0.33, 6.9], "200 to 300": [14.5, 0.219, 12.0, 0.33, 13.8], "300 to 400": [13.5, 0.236, 10.6, 0.3, 22.7], "400 to 500": [13.4, 0.251, 9.8, 0.28, 23.8], "500 to 600": [12.7, 0.205, 6.4, 0.24, 12.6], "600 to 700": [7.0, 0.117, 1.7, 0.12, 5.9], "700 to 800": [2.4, 0.031, 0.1, 0.04, 3.7], "800 to 900": [1.9, 0.024, 0.1, 0.03, 3.6], "900 to 1000": [1.5, 0.05, 0.1, 0.04, 5.4], "1000 to 1100": [0.1, 0.018, 0.0, 0.03, 0.4]}}, "dielectric_response": {"method": "Perturbation theory in r²SCAN+rVV10 by our DFT code, on a shifted 2×2×2 mesh, with the ions' part from the harmonic modes at Γ. One soft mode can dominate that part in a cell, so these are medians over every cell.", "known_error": "These weren't themselves checked against measurements. In 356 oxide cells both constants were a median 2% above those of a method in VASP, whose static constant erred by about 25% against measured oxides. That one was 1.6 to 1.8 times too high for five of nine films with much La or Zr, and only 0.4 to 0.6 of the four highest measured constants, those of Nb₂O₅, SrTa₂O₆, LaLuO₃ and a bismuth borate.", "electronic_dielectric_constant": 4.28, "static_dielectric_constant": 14.7, "mean_born_charges_e": {"Al": 2.86, "In": 3.24, "O": -2.11, "Si": 3.23}}, "notes_on_the_results": {"remarks": ["3 of the 6 melts showed Bragg peaks at first, and ended amorphous only when cooled again, faster."]}, "run_times": ["r²SCAN+rVV10 relaxation, perturbation theory with a field and Allen–Feldman sums in our DFT code, 6 runs (99 to 101 atoms): 601 to 715 s each on 16 vCPUs (AMD EPYC)."]}